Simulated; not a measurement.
{"material": "amorphous SiO₂/largely crystalline HfO₂ with an oxide layer of 75% Ba and 25% Ti", "family": "dipole layers between amorphous silica and largely crystalline hafnia", "design": {"dopant": "Ba", "codopant": "Ti", "share": 25}, "added_cations_1e14_per_cm2": {"Ba": 5.44, "Ti": 1.81}, "method": "Learned potentials made this structure. NEP89 quenched the two films, and PET-MAD relaxed them, and then, with every mass set to 25 u, melted the middle of the stack at 5000 K, held it at 3200 K for 4.5 ps, cooled it to 1400 K in 9 ps and then to 100 K, and relaxed it. r²SCAN at 500 eV (PAW, Γ point, dipole correction) then relaxed it for up to 12 steps, towards 0.12 eV/Å. Atoms tagged 0 stayed where the potentials put them, and those tagged 2 moved as one body. The undoped stacks' and crystalline oxides' values were calculated beforehand in the DFT code, with the same PAW files. A threshold shift is the vacuum step of a blank, which is the same stack with a layer of HfO₂, less this stack's.", "check_against_measurements": "This method missed its check: for six elements, differences between mean shifts were 0.32 V off, where 0.25 was allowed and predicting no change gives 0.44. That supports a large change's direction, and not its size. The other quantities are unchecked. No measured shift was compared for Ba. Measured with Ti alone, in other stacks: about +0.25 V for 1 nm of its oxide (Maeng et al., Applied Physics Letters 96, 082905, 2010).", "limits": "There is no silicon channel, gate metal or fixed charge, and the layer was put at the interface by hand. The potentials have no explicit long-range electrostatics. PET-MAD's energies favour large dipoles more than r²SCAN's do, so it probably exaggerates differences between layers. The slab's free faces can set its gap. The melt's height is fixed by an assumed volume for each oxide, which the added thickness mostly repeats.", "note": "This is one small glass. Its step scatters from glass to glass by 0.6 to 1.2 V, depending on the layer, so only the mean of many is a prediction. A state's shares are as the DFT code divides it among the atoms, and another division would give other shares.", "zero_of_the_shifts": "The blank only adds HfO₂ to HfO₂, which should shift nothing, yet its vacuum step lies 0.26 ± 0.05 V from that of the stack with no layer, for an unknown cause. So the zero of these shifts is unsure by about that much, and those from the blank were mostly more negative than the measured ones.", "threshold_shift_of_all_cells_V": {"mean": -1.033, "standard_error": 0.081, "cells": 127, "mean_from_the_stack_with_no_layer": -0.768}, "r2SCAN": {"vacuum_step_hafnia_less_silica_eV": 0.79, "slab_gap_eV": 1.434, "highest_filled_state_shares": {"Si": 0.0, "O": 0.89, "Hf": 0.02, "Ba": 0.09, "Ti": 0.0}, "lowest_empty_state_shares": {"Si": 0.02, "O": 0.22, "Hf": 0.0, "Ba": 0.0, "Ti": 0.76}, "threshold_shift_V": -2.037, "largest_force_left_eV_per_angstrom": 0.113, "dopants": {"Ba": {"effective_coordination_number": 4.64, "oxygen_bond_angstrom": 2.626, "share_of_its_oxygens_on_Si": 0.38, "share_of_its_oxygens_on_Hf": 0.52}, "Ti": {"effective_coordination_number": 3.81, "oxygen_bond_angstrom": 1.83, "share_of_its_oxygens_on_Si": 0.62, "share_of_its_oxygens_on_Hf": 0.25}}, "Si_O_Si_bridges": 44, "oxygens_on_one_Si": 8, "O_O_bonds": 0}, "structure_from_the_learned_potentials": {"cell_angstrom": [10.5, 10.5, 30.0], "elements": "Si O O O O O O Si O Si O O Si O Si Si O O O O O O O Si O Si Si Si O Si O O Si O Si O O O Si Si O O O O O O Si Si O O O O O O Si Si O O O O O Si Si O O O O Si O Si O Si Hf O O Hf O O Hf Hf Hf O O Hf O O Hf O O O O O O Hf Hf O O Hf O O O O O O O O Hf O O Hf O O Hf Hf O O Hf O O O O O O Hf O Hf O O O Hf O O O Hf Hf Hf Hf O O O O O Hf Hf Ba O O Ba O O Ba Ba Ba Ba Ti O O O O O Ti O", "tags": "111010101010111010011001010101100011111010010110000111001101001101000001211112221112221121212212111211121112221221221211222121111212212121212222111111111111111111", "positions_angstrom": [[8.518, 2.472, 13.079], [2.329, 10.488, 11.401], [9.292, 8.596, 14.515], [4.388, 4.452, 6.382], [2.423, 7.874, 11.884], [7.135, 4.186, 6.315], [2.796, 2.598, 12.406], [8.097, 5.47, 6.69], [7.161, 1.74, 12.542], [2.338, 1.19, 6.126], [6.262, 1.449, 10.109], [5.652, 2.505, 7.759], [5.539, 8.284, 9.86], [7.542, 5.35, 10.792], [8.371, 8.14, 13.332], [0.326, 8.301, 8.751], [6.938, 9.137, 9.973], [5.387, 7.601, 8.36], [7.51, 8.94, 7.293], [8.199, 3.173, 9.639], [6.287, 5.714, 13.09], [2.685, 3.723, 8.094], [7.8, 0.941, 7.884], [3.88, 3.923, 12.679], [9.202, 10.196, 5.738], [5.878, 1.923, 11.604], [0.176, 9.542, 6.069], [2.812, 6.673, 12.954], [9.549, 5.746, 5.99], [3.243, 1.346, 11.451], [1.741, 6.466, 14.062], [5.148, 8.707, 6.098], [6.307, 1.23, 8.531], [0.181, 9.492, 7.683], [2.687, 8.983, 10.76], [9.616, 5.802, 18.691], [9.484, 8.239, 9.667], [5.583, 7.318, 11.177], [7.484, 4.644, 9.348], [5.132, 10.328, 6.354], [4.155, 4.029, 14.233], [1.743, 5.409, 6.154], [5.978, 4.854, 8.596], [5.189, 3.398, 11.753], [0.517, 6.892, 7.961], [3.369, 1.889, 9.928], [7.729, 5.391, 12.397], [0.481, 6.482, 6.387], [0.49, 7.967, 5.601], [2.345, 2.781, 5.669], [3.814, 0.568, 5.809], [4.171, 9.121, 10.149], [1.627, 8.672, 9.609], [3.267, 5.322, 12.098], [2.765, 4.144, 6.524], [6.256, 7.944, 7.029], [8.273, 4.063, 13.092], [8.691, 6.614, 12.812], [8.501, 5.274, 8.266], [4.691, 0.888, 12.064], [6.557, 0.323, 5.691], [7.849, 10.387, 6.622], [5.673, 7.192, 12.792], [8.645, 9.093, 12.007], [1.267, 0.123, 5.497], [0.779, 2.443, 9.58], [5.297, 0.058, 7.98], [2.272, 2.344, 8.84], [1.971, 1.234, 7.71], [5.749, 4.013, 7.205], [7.004, 6.656, 6.41], [8.503, 9.302, 10.405], [10.002, 2.19, 24.068], [4.683, 0.445, 20.523], [7.18, 3.964, 20.735], [0.488, 5.693, 20.347], [9.624, 2.161, 18.788], [3.604, 3.939, 24.495], [2.162, 7.437, 22.973], [4.753, 5.687, 24.061], [3.159, 3.914, 19.343], [7.126, 9.116, 18.886], [4.648, 7.367, 20.49], [10.0, 5.689, 24.077], [6.002, 5.688, 22.476], [6.044, 0.437, 24.442], [0.476, 2.158, 20.353], [1.877, 3.952, 20.894], [8.853, 7.44, 24.503], [4.353, 9.132, 18.747], [8.856, 0.446, 24.503], [1.883, 0.447, 20.823], [8.854, 3.938, 24.498], [4.751, 9.185, 24.067], [0.508, 9.176, 20.375], [0.752, 9.182, 22.491], [6.253, 2.234, 15.725], [8.452, 3.919, 19.011], [1.824, 5.545, 18.831], [0.795, 3.941, 24.441], [7.153, 7.393, 20.849], [9.846, 7.43, 20.679], [9.888, 3.966, 20.505], [3.28, 9.186, 22.679], [9.634, 9.066, 18.711], [1.824, 9.234, 18.875], [3.127, 7.418, 19.01], [8.532, 2.19, 22.679], [0.796, 0.439, 24.441], [7.418, 7.439, 22.97], [7.093, 5.755, 18.752], [3.604, 7.437, 24.494], [10.003, 9.189, 24.078], [5.761, 5.659, 20.322], [8.531, 9.191, 22.692], [3.276, 5.688, 22.678], [8.358, 0.42, 19.078], [0.759, 2.188, 22.486], [4.379, 2.343, 18.812], [7.16, 0.451, 20.8], [0.75, 5.692, 22.489], [3.283, 2.186, 22.684], [6.045, 3.944, 24.442], [5.785, 2.203, 20.348], [3.605, 0.435, 24.498], [5.716, 9.16, 20.326], [1.862, 2.251, 18.901], [3.117, 0.492, 17.133], [4.377, 5.499, 18.693], [7.418, 0.44, 22.975], [1.889, 7.404, 20.756], [8.53, 5.69, 22.688], [6.044, 7.434, 24.437], [8.407, 7.442, 19.262], [7.415, 3.941, 22.969], [3.203, 0.482, 19.081], [4.751, 2.188, 24.074], [8.243, 3.779, 16.893], [6.005, 2.194, 22.491], [8.39, 0.549, 16.992], [0.794, 7.44, 24.451], [6.005, 9.184, 22.484], [2.166, 3.937, 22.969], [2.168, 0.436, 22.97], [4.163, 8.973, 15.942], [8.962, 1.902, 14.502], [2.123, 10.241, 14.736], [0.714, 6.302, 16.301], [9.691, 2.202, 11.961], [9.136, 0.282, 10.131], [5.778, 4.72, 16.417], [3.761, 1.686, 15.109], [0.585, 10.424, 16.808], [0.33, 10.323, 13.225], [7.93, 2.095, 16.184], [2.836, 7.34, 17.028], [4.26, 7.309, 13.555], [6.71, 8.231, 13.515], [4.623, 3.957, 20.75], [7.115, 2.193, 18.829], [9.578, 2.05, 10.137], [9.863, 0.382, 20.515]]}, "structure_after_r2SCAN": {"cell_angstrom": [10.5, 10.5, 30.0], "elements": "Si O O O O O O Si O Si O O Si O Si Si O O O O O O O Si O Si Si Si O Si O O Si O Si O O O Si Si O O O O O O Si Si O O O O O O Si Si O O O O O Si Si O O O O Si O Si O Si Hf O O Hf O O Hf Hf Hf O O Hf O O Hf O O O O O O Hf Hf O O Hf O O O O O O O O Hf O O Hf O O Hf Hf O O Hf O O O O O O Hf O Hf O O O Hf O O O Hf Hf Hf Hf O O O O O Hf Hf Ba O O Ba O O Ba Ba Ba Ba Ti O O O O O Ti O", "tags": "111010101010111010011001010101100011111010010110000111001101001101000001211112221112221121212212111211121112221221221211222121111212212121212222111111111111111111", "positions_angstrom": [[8.502, 2.42, 13.082], [2.302, 10.422, 11.333], [9.302, 8.563, 14.452], [4.388, 4.452, 6.382], [2.428, 7.756, 11.796], [7.135, 4.186, 6.315], [2.73, 2.491, 12.388], [8.097, 5.47, 6.69], [7.155, 1.716, 12.506], [2.338, 1.19, 6.126], [6.252, 1.444, 10.102], [5.652, 2.505, 7.759], [5.548, 8.252, 9.87], [7.567, 5.243, 10.804], [8.359, 8.096, 13.295], [0.326, 8.301, 8.751], [6.931, 9.131, 9.949], [5.387, 7.601, 8.36], [7.51, 8.94, 7.293], [8.191, 3.125, 9.549], [6.284, 5.619, 13.069], [2.685, 3.723, 8.094], [7.8, 0.941, 7.884], [3.795, 3.806, 12.688], [9.202, 10.196, 5.738], [5.845, 1.868, 11.61], [0.176, 9.542, 6.069], [2.774, 6.561, 12.884], [9.549, 5.746, 5.99], [3.223, 1.26, 11.44], [1.69, 6.362, 13.977], [5.148, 8.707, 6.098], [6.307, 1.23, 8.531], [0.181, 9.492, 7.683], [2.686, 8.92, 10.741], [9.561, 5.407, 18.498], [9.475, 8.232, 9.644], [5.63, 7.238, 11.135], [7.49, 4.604, 9.339], [5.132, 10.328, 6.354], [4.028, 3.909, 14.246], [1.743, 5.409, 6.154], [5.978, 4.854, 8.596], [5.134, 3.322, 11.786], [0.517, 6.892, 7.961], [3.354, 1.855, 9.921], [7.743, 5.323, 12.41], [0.481, 6.482, 6.387], [0.49, 7.967, 5.601], [2.345, 2.781, 5.669], [3.814, 0.568, 5.809], [4.181, 9.072, 10.158], [1.643, 8.644, 9.567], [3.216, 5.193, 12.051], [2.765, 4.144, 6.524], [6.256, 7.944, 7.029], [8.297, 4.021, 13.152], [8.686, 6.574, 12.766], [8.501, 5.274, 8.266], [4.678, 0.802, 12.021], [6.557, 0.323, 5.691], [7.849, 10.387, 6.622], [5.674, 7.094, 12.754], [8.617, 9.063, 11.979], [1.267, 0.123, 5.497], [0.779, 2.452, 9.566], [5.297, 0.058, 7.98], [2.272, 2.344, 8.84], [1.971, 1.234, 7.71], [5.749, 4.013, 7.205], [7.004, 6.656, 6.41], [8.494, 9.294, 10.392], [9.889, 1.772, 23.869], [4.572, 0.043, 20.311], [7.072, 3.529, 20.515], [0.408, 5.286, 20.17], [9.528, 1.791, 18.625], [3.491, 3.521, 24.296], [2.048, 7.02, 22.774], [4.639, 5.269, 23.862], [3.09, 3.497, 19.161], [7.033, 8.7, 18.678], [4.537, 6.957, 20.274], [9.887, 5.271, 23.878], [5.889, 5.27, 22.277], [5.931, 0.019, 24.243], [0.385, 1.77, 20.166], [1.779, 3.548, 20.692], [8.739, 7.023, 24.304], [4.252, 8.734, 18.539], [8.742, 0.028, 24.304], [1.768, 0.046, 20.619], [8.74, 3.52, 24.299], [4.638, 8.767, 23.868], [0.382, 8.762, 20.216], [0.638, 8.765, 22.292], [6.24, 1.922, 15.572], [8.381, 3.532, 18.863], [1.76, 5.119, 18.636], [0.682, 3.523, 24.242], [7.034, 6.984, 20.646], [9.731, 7.009, 20.514], [9.789, 3.582, 20.346], [3.166, 8.768, 22.48], [9.535, 8.652, 18.55], [1.719, 8.796, 18.742], [3.008, 7.029, 18.83], [8.418, 1.773, 22.48], [0.682, 0.022, 24.242], [7.304, 7.022, 22.77], [7.017, 5.361, 18.572], [3.49, 7.02, 24.295], [9.89, 8.771, 23.879], [5.658, 5.254, 20.132], [8.417, 8.774, 22.493], [3.163, 5.27, 22.479], [8.299, 0.003, 18.875], [0.645, 1.77, 22.287], [4.291, 1.913, 18.55], [7.052, 0.058, 20.564], [0.637, 5.274, 22.29], [3.169, 1.769, 22.486], [5.932, 3.526, 24.242], [5.704, 1.775, 20.107], [3.491, 0.018, 24.298], [5.619, 8.758, 20.119], [1.777, 1.877, 18.716], [2.833, -0.006, 16.97], [4.306, 5.084, 18.465], [7.305, 0.023, 22.776], [1.78, 6.974, 20.56], [8.416, 5.273, 22.489], [5.93, 7.016, 24.238], [8.319, 7.028, 19.093], [7.302, 3.523, 22.77], [3.05, 0.066, 18.914], [4.638, 1.77, 23.875], [8.232, 3.478, 16.748], [5.892, 1.776, 22.292], [8.431, 0.142, 16.803], [0.681, 7.022, 24.252], [5.892, 8.766, 22.285], [2.053, 3.519, 22.77], [2.054, 0.019, 22.771], [4.077, 8.658, 15.801], [8.979, 1.769, 14.449], [2.238, 10.146, 14.366], [0.8, 5.471, 16.209], [9.661, 2.228, 11.914], [9.131, 0.27, 10.113], [5.818, 4.477, 16.29], [3.624, 1.528, 15.268], [0.46, 9.497, 16.518], [0.295, 10.391, 13.16], [7.878, 1.76, 16.164], [2.631, 7.022, 16.848], [4.238, 7.177, 13.462], [6.697, 8.138, 13.486], [4.535, 3.523, 20.54], [7.033, 1.784, 18.531], [9.577, 2.043, 10.113], [9.762, -0.017, 20.321]]}, "run_times": ["melt and quench of 2 cells with the learned potential PET-MAD, 64 runs (162 atoms): 2,388 to 5,431 s each on 4 vCPUs (AMD EPYC, Intel Xeon).", "r²SCAN relaxation, 127 runs (162 atoms): 102 to 823 s each on 16 vCPUs (AMD EPYC, Intel Xeon).", "HSE06 single point, 4 runs (162 atoms): 502 to 1,070 s each on 16 vCPUs (AMD EPYC, Intel Xeon)."]}